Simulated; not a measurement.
{"title": "A matched pair for the selective deposition of Co: Co(iPr-amd)₂, with SiMe₃(NMe₂) as the inhibitor, on Ru(0001) and on SiO₂", "precursor": "Co(iPr-amd)₂ [bis(N,N'-diisopropylacetamidinato)cobalt]", "inhibitor": "SiMe₃(NMe₂) [(dimethylamino)trimethylsilane]", "co-reactant": "H₂ [hydrogen]", "series": ["Selective deposition: Co(iPr-amd)₂ [bis(N,N'-diisopropylacetamidinato)cobalt], after SiMe₃(NMe₂) [(dimethylamino)trimethylsilane], on two surfaces. The first is each member in turn, and the second is amorphous SiO₂ with 4.1 OH per nm²", "Selective deposition: each precursor, after SiMe₃(NMe₂) [(dimethylamino)trimethylsilane], on two surfaces. The first is bare Ru(0001), and the second is amorphous SiO₂ with 4.1 OH per nm²"], "method": "Plane-wave PAW DFT, on periodic slabs. Learned potentials quenched any glass and proposed the poses and paths, and r²SCAN+rVV10 refined the lowest, so it gives the structures, bond lengths and charges. The other functionals' energies are single points on those structures, with hybrids only where the slab has a gap. A lower pose or path may exist, and only a few sorts of first reaction were searched. On a layer those were up to three sorts at what is left of the surface, and one attack on the inhibitor.", "known_errors": "Such calculations failed our test of whether they predict a measured selectivity. A kinetic rule, which we fixed beforehand, turned their energies into a call of growth on one surface, on the other, or with no selectivity. It was right for 22 of 50 published cases (44%), where always saying “no selectivity” is right for 25. Of the 25 selective cases it got 6 and had 3 backwards, and it called 9 of the other 25 selective. Where all the functionals agreed it was right for 19 of 38. On 24 further cases it got 11, as does that same guess. This tests the slabs, the energies and that rule together, and says nothing of any one energy's accuracy. The simpler comparisons of rates that are given here weren't tested themselves, and neither they nor the methods' agreement should be read as a forecast of whether or where a film grows. Each surface is one small, ideal patch, which is taken to stay as it is. A rate is that of the most reactive site that was found, however scarce, so a face with few such sites can seem as reactive as one with many. Steps, grain boundaries, dirt, later reactions, the precursor's decomposition in the gas and the growth of nuclei are left out, so a ratio of first steps' rates isn't a film's selectivity. This method's transition states missed our check against measurements: r²SCAN+rVV10 put 18 of 19, mostly of small molecules on silicon and metals, lower against the gas than experiments do, and was off by 0.38 eV on average (76% of their mean size, or 3.7 decades in a rate at 250 °C), and rev-vdW-DF2 by 0.30 eV (59%). A second check judged r²SCAN+rVV10's mean errors by pass marks that we fixed beforehand. Its measurements are mostly of small molecules, and its desorptions mostly of weakly bound ones, near 200 K. The 55 free-energy barriers to desorption from metals were 22% off, mostly too high, which passes, but is no better than guessing one value for all (rev-vdW-DF2 was 30% off, mostly too low, and misses). Without Au and Ag r²SCAN+rVV10's error is 32%, which would miss. The 31 on bare oxides and graphite were 18% off, which passes (rev-vdW-DF2 was 29% off, and misses). The 20 prefactors of desorption were 1.5 decades off, mostly too high, which only just passes, but is no better than guessing one value for all. The 16 free-energy barriers to a first reaction on metals were 26% off, mostly too low, which misses (rev-vdW-DF2 was 26% off, mostly too low, and misses). The 14 free-energy barriers to a layer's decomposition on metals were 51% off, mostly too high, which misses, and is no better than guessing one value for all (rev-vdW-DF2 was 50% off, and misses). The worst was four times too high, in a perfect layer that left its fragments no free site, and 3 more layers gave no value. The 10 chances that a precursor reacts at a collision were 4.2 decades off, too high in 8, which misses, and is no better than guessing one value for all (rev-vdW-DF2 was 4.0 decades off, too high in 8, and misses). About half of those references are our estimates from the dose that saturates a face, whereas the calculation is for its best site. The 12 chances that H₂ or CH₄ reacts at a collision with a metal were 1.6 decades off, too high in 12, which passes (rev-vdW-DF2 was 1.0 decades off, too high in 10, and passes). The 43 full layers' densities were 27% off, which misses. On metals the outcome was right for 42 of 43 molecules that react on heating, and 18 of 27 that leave whole, which misses. Another 5 of its slowest cases hadn't ended. No rate was checked for a precursor of Mo, Ru or Hf, on a native oxide, or for any precursor on a layer. The SiO₂ slab isn't in its lowest form. The values here count from the slab as it was prepared, unless they say otherwise.", "definitions": "Energies are electronic ones, in eV, with no zero-point term. A binding energy, a top and a reaction energy count from the surface and the molecule apart, and are negative where they lie lower. A reaction's top is its highest saddle, or what stands in for one, and its products may lie higher still. Its barrier is that top above the whole molecule's bound state, as it's given. No barrier was searched between that state and the gas or a path's start, so the desorption barrier is taken as the binding's size. A reaction's values are those of the site where its path was followed, and its product may lie lower at another. A table of the fastest reaction's rates takes each method's own fastest at each temperature. But on a layer each reaction's way in from the gas was followed too, and gives the top where it's the harder step. A layer's loss counts from the intact layer, with any co-reactant apart. It's that of one of the better-held molecules, so a weaker one may go sooner, and the last ones later. A method that has no value for it is given r²SCAN+rVV10's in the fates. Those and the uptakes are a freshly dosed layer's, before any co-reactant. A star marks what is bound to the surface, and ·H a molecule or ligand that has taken up a hydrogen.", "rates": {"about": "Rates are by transition-state theory, from each named method's energies on r²SCAN+rVV10's structures, with a value for each temperature. The spread is the range of the methods' logarithms. rev-vdW-DF2 and optB88-vdW are close kin, so their agreement shows little. Gases are ideal, with their translation, rigid rotation, symmetry number and spin. Calculated vibrations are r²SCAN+rVV10's harmonic ones, of the whole molecule and of the surface's light atoms that it engages. A small imaginary one counts as real, and any under 50 cm⁻¹ is raised to that. Estimated vibrations come from a rule of ours, which turns a gas's rigid motions into soft vibrations and is fitted to calculated ones, so their prefactors are only typical ones. On 919 calculated states, most of them outside that fit, it misses the free energy's thermal part by 12% on average (about 13-fold in a rate at 280 °C), and by far more with bulky ligands, so it's shifted to match a like calculated state where there is one. For a bulky precursor that is bonded or reacting on an insulator's layer, that shift instead comes from fits of ours to how tightly its structure is held, made on about 4,000 calculated states. With each face left out in turn, they miss those states' thermal part by 5% on average (about threefold in a rate at 250 °C). They're less sure in the most crowded states, and at a top that is no saddle. On a conductor's layer the same fits are used, and are less sure, since they were made on insulators. They're corrected there by half of their mean miss on the clean face, for that precursor or else for others. Every site is taken to cover 0.2 nm², to match the calculated one, to ignore its neighbours and to trap each molecule that strikes it while it's empty. Desorption follows from that by detailed balance. “At once” marks a constant over kT/h, about 10¹³ s⁻¹, where this theory fails and no spread is given. A reaction's rate is how fast an unreacted site is converted for good, if that were its only reaction. A product can fall back until its by-product leaves, or until a further step uses it up, which is assumed to take a second. Only the time that a site spends unreacted is counted, so a rate can exceed that step's. A layer's group that leaves as a molecule counts as lost only once it's in the gas. An H atom that splits off an arriving molecule on a metal is assumed not to return. The rate includes the wait for a molecule, so it can't exceed the collisions, and methods that all reach that limit may still differ on the barrier. Tunnelling, other conformers and a weakly bound molecule's free gliding are left out, so the spread isn't the whole error. These are single steps on an ideal face, and not rates of growth.", "celsius": [150, 250, 350], "pressures_Pa": {"precursor": 10, "inhibitor": 100, "co-reactant": 100}}, "surfaces": {"Ru(0001)": {"is": "bare Ru(0001)", "work_function_eV": {"r²SCAN+rVV10": 5.14}}, "SiO₂": {"is": "amorphous SiO₂ with 4.1 OH per nm²", "note": "This is one patch of 1.5 nm² of one glass, whose sites differ from each other and from other patches'. It has strained small rings, and hollows about 5 Å deep.", "slab's_band_edges_from_the_vacuum_eV": {"r²SCAN+rVV10": {"highest_filled": -8.15, "lowest_empty": -1.93}, "HSE06-D3(BJ)": {"highest_filled": -9.09, "lowest_empty": -1.75}}}}, "precursor_on_the_clean_surfaces": {"Ru(0001)": {"cell": "1.57 nm², 100 atoms before the gas, 3×3 k-points and 510 eV", "doubts": ["Some of these results are doubtful; see the notes after them."], "whole_molecule": {"held_by": "3 bonds between its Co and the face's Ru, 5 bonds between its N and the face's Ru and 2 bonds between its C and the face's Ru", "shortest_distances_Å": {"its Co to the face's Ru": 2.5, "its N to the face's Ru": 2.1, "its C to the face's Ru": 2.16}, "its_most_stretched_bond": "Co–N, by 66%", "bader_charge_of_the_bound_molecule_e": -0.77, "binding_energy_eV": {"r²SCAN+rVV10": -4.34, "rev-vdW-DF2": -3.97, "optB88-vdW": -3.79, "spread": "0.55 eV (13%)"}, "vibrations": "calculated", "desorption": {"log10_prefactor_per_second_at_250_C": 26.1, "log10_rate_constant_per_second": {"r²SCAN+rVV10": [-27.1, -16.9, -10.0], "rev-vdW-DF2": [-22.7, -13.3, -7.0], "optB88-vdW": [-20.6, -11.6, -5.6], "spread": [6.5, 5.3, 4.4]}}}, "fastest_reaction_by_r²SCAN+rVV10_at_250_C": {"equation": "Co(iPr-amd)₂ → C₁₆H₃₃CoN₄* + H*, by C–H scission", "doubts": ["Some of these results are doubtful; see the notes after them."], "sort": "scission of one of its C–H bonds", "lengths_at_its_top_Å": {"C–H, parting": 1.51}, "bader_charge_of_the_gas's_atoms_at_its_end_e": -1.22, "vibrations": "calculated", "log10_prefactor_per_second_at_250_C": 13.0, "notes_on_the_results": {"doubts": ["By r²SCAN+rVV10 at 250 °C its H could return within a second, so its rate holds only if that H is carried off.", "Its reaction energy is that of a lower form of the product, to which no way was calculated."]}}, "other_reactions": [{"equation": "Co(iPr-amd)₂ → Co(iPr-amd)* + iPr-amd*", "doubts": ["Some of these results are doubtful; see the notes after them."], "notes_on_the_results": {"doubts": ["At 250 °C its product mostly falls back.", "One of its bonds parts where no saddle was located, so its saddle is that of another stage.", "On its path the molecule comes near its periodic image, so the values include that contact.", "Its reaction energy is that of a lower form of the product, to which no way was calculated."]}}], "notes_on_the_results": {"doubts": ["The bound molecule has a bond far longer than in the gas (Co–N, by 66%), so it's only loosely called whole. Its binding, and the barriers that count from it, are those of a molecule that has already opened or partly come apart."]}}}, "inhibitor_on_the_clean_surfaces": {"Ru(0001)": {"whole_molecule": {"held_by": "1 bond between its N and the face's Ru", "shortest_distances_Å": {"its N to the face's Ru": 2.35}, "its_most_stretched_bond": "Si–N, by 5%", "bader_charge_of_the_bound_molecule_e": 0.03, "binding_energy_eV": {"r²SCAN+rVV10": -1.45, "rev-vdW-DF2": -1.1, "optB88-vdW": -1.15, "spread": "0.35 eV (24%)"}, "vibrations": "calculated", "desorption": {"log10_prefactor_per_second_at_250_C": 18.7, "log10_rate_constant_per_second": {"r²SCAN+rVV10": [1.7, 5.0, 7.2], "rev-vdW-DF2": [5.9, 8.4, 10.0], "optB88-vdW": [5.3, 7.9, 9.6], "spread": [4.2, 3.4, 2.8]}}}, "fastest_reaction_by_r²SCAN+rVV10_at_250_C": {"equation": "SiMe₃(NMe₂) → C₅H₁₄NSi* + H*, by C–H scission", "doubts": ["Some of these results are doubtful; see the notes after them."], "sort": "scission of one of its C–H bonds", "lengths_at_its_top_Å": {"C–H, parting": 1.45}, "bader_charge_of_the_gas's_atoms_at_its_end_e": -0.6, "vibrations": "calculated", "log10_prefactor_per_second_at_250_C": 12.0, "notes_on_the_results": {"doubts": ["Its reaction energy is that of a lower form of the product, to which no way was calculated."]}}, "other_reactions": [{"equation": "SiMe₃(NMe₂) → SiMe₃* + NMe₂*", "doubts": ["Some of these results are doubtful; see the notes after them."], "notes_on_the_results": {"doubts": ["No path was found.", "On its path the molecule comes near its periodic image, so the values include that contact.", "Its reaction energy is that of a lower form of the product, to which no way was calculated."]}}]}, "SiO₂": {"cell": "1.45 nm², 101 atoms before the gas, 1×1 k-points and 540 eV", "whole_molecule": {"held_by": "1 hydrogen bond between its N and the face's H", "shortest_distances_Å": {"its N to the face's H": 1.61}, "its_most_stretched_bond": "Si–N, by 3%", "bader_charge_of_the_bound_molecule_e": 0.12, "binding_energy_eV": {"r²SCAN+rVV10": -1.08, "rev-vdW-DF2": -1.06, "optB88-vdW": -1.3, "HSE06-D3(BJ)": -1.18, "ωB97M-V": -1.06, "spread": "0.24 eV (22%)"}, "vibrations": "calculated", "desorption": {"log10_prefactor_per_second_at_250_C": 18.4, "log10_rate_constant_per_second": {"r²SCAN+rVV10": [6.5, 8.8, 10.3], "rev-vdW-DF2": [6.8, 9.0, 10.5], "optB88-vdW": [4.0, 6.7, 8.6], "HSE06-D3(BJ)": [5.4, 7.9, 9.6], "ωB97M-V": [6.9, 9.1, 10.6], "spread": [2.9, 2.4, 2.0]}}}, "fastest_reaction_by_r²SCAN+rVV10_at_250_C": {"equation": "O–H* + SiMe₃(NMe₂) → O–SiMe₃* + HNMe₂", "doubts": ["Some of these results are doubtful; see the notes after them."], "sort": "exchange of its NMe₂ with the face's O–H", "lengths_at_its_top_Å": {"O–H, parting": 2.16, "H–N, forming": 1.02, "Si–O, forming": 1.93}, "desorption_barrier_of_the_by_product_eV": {"r²SCAN+rVV10": 0.51, "optB88-vdW": 0.66, "HSE06-D3(BJ)": 0.54, "ωB97M-V": 0.54}, "vibrations": "calculated", "log10_prefactor_per_second_at_250_C": 12.1, "notes_on_the_results": {"doubts": ["An approximate top stands in for its transition state, so its rate is rough.", "Its top is a saddle that a separate search of ours found, and wasn't converged again here."]}}}}, "inhibitor_layers": {"Ru(0001)": {"form": "a layer of SiC₅H₁₄N from SiMe₃(NMe₂), held by C–Ru and N–Ru bonds (SiMe₃(NMe₂) → SiC₅H₁₄N* + ½ H₂)", "molecules_in_the_cell": 3, "height_Å": 5.4, "bonds_to_the_face": {"C–Ru": {"for_each_molecule": 3.0, "mean_Å": 2.33}, "N–Ru": {"for_each_molecule": 1.0, "mean_Å": 2.34}}, "share_of_the_face_hidden_from_above": 0.8, "widest_opening_from_above_Å": 1.8, "widest_opening_with_one_missing_Å": 7.6, "energy_of_adding_the_first_eV": {"r²SCAN+rVV10": -1.65, "rev-vdW-DF2": -1.35, "optB88-vdW": -1.29, "spread": "0.36 eV (22%)"}, "loss_by_heat": {"equation": "C₅H₁₄NSi* → CH₂* + C₄H₁₂NSi*", "doubts": ["Only the scission of one of each molecule's Si–C bonds was searched. Its other bonds may part far sooner.", "Some of these results are doubtful; see the notes after them."], "vibrations": "calculated and estimated", "log10_rate_of_crossing_its_top_per_molecule_per_second": {"r²SCAN+rVV10": [10.1, 10.6, 11.0], "rev-vdW-DF2": [10.3, 10.8, 11.1], "optB88-vdW": [9.4, 10.1, 10.5], "spread": [0.9, 0.7, 0.6]}, "notes_on_the_results": {"doubts": ["By r²SCAN+rVV10 at 250 °C its product mostly falls back, so its rate of crossing is an upper limit on its decomposing by this path.", "Another proposed path, which might be lower, came to nothing in DFT.", "In C₅H₁₄NSi* → CH₂* + C₄H₁₂NSi* nothing was followed to the gas. Its products were reached by no joined path, and may still lie far above their lowest places. So the molecule may decompose nearly as fast as it crosses that top.", "Its reaction energy is that of a lower form of the product, to which no way was calculated."]}}, "loss_by_H₂": {"equation": "C₅H₁₄NSi* + H₂ → SiMe₃(NMe₂) + H*", "doubts": ["Some of these results are doubtful; see the notes after them."], "reaction_energy_with_the_by_product_in_the_gas_eV": {"r²SCAN+rVV10": 0.61, "rev-vdW-DF2": 0.45, "optB88-vdW": 0.54, "spread": "0.16 eV (26%)"}, "vibrations": "calculated", "log10_rate_per_molecule_per_second": {"r²SCAN+rVV10": [-1.6, 2.5, 4.5], "rev-vdW-DF2": [1.6, 3.6, 3.9], "optB88-vdW": [2.0, 3.4, 3.5], "spread": [3.6, 1.1, 1.0]}, "notes_on_the_results": {"doubts": ["This is of H₂'s binding. The face has rearranged under the bound molecule, in that 2 of its Ru–C and 1 of its Ru–H bonds parted. The binding includes that, and no barrier to it was searched for.", "This is of H₂'s binding. The bound molecule has a bond far longer than in the gas (H–H, by 31%), so it's only loosely called whole.", "The layer is crowded, in that its weakest molecule gains 0.4 eV less than a lone one in r²SCAN+rVV10. Any one molecule's loss can relieve that, so a fast loss may only thin the layer."]}}}, "SiO₂": {"form": "a layer of SiC₃H₉ from SiMe₃(NMe₂), held by Si–O bonds, in place of some of the face's H (SiMe₃(NMe₂) + H* → SiC₃H₉* + C₂H₇N)", "molecules_in_the_cell": 4, "molecules_per_nm2": 2.8, "height_Å": 3.1, "bonds_to_the_face": {"Si–O": {"for_each_molecule": 1.0, "mean_Å": 1.67}}, "share_of_the_face_hidden_from_above": 0.79, "widest_opening_from_above_Å": 3.2, "widest_opening_with_one_missing_Å": 5.1, "face's_protons_left_in_the_cell": {"O–H": 2}, "energy_of_adding_the_first_eV": {"r²SCAN+rVV10": -1.06, "rev-vdW-DF2": -0.97, "optB88-vdW": -1.11, "HSE06-D3(BJ)": -1.12, "ωB97M-V": -1.06, "spread": "0.15 eV (14%)"}, "loss_by_heat": {"equation": "C₃H₉OSi* + H* → C₃H₁₀OSi", "doubts": ["Some of these results are doubtful; see the notes after them."], "vibrations": "calculated and estimated", "log10_rate_per_molecule_per_second": {"r²SCAN+rVV10": [-5.6, -1.4, 1.1], "rev-vdW-DF2": [-3.7, -0.4], "optB88-vdW": [-6.0, -1.5, 1.2], "HSE06-D3(BJ)": [-7.2, -2.5, 0.2], "ωB97M-V": [-5.7, -1.7, 0.8]}, "notes_on_the_results": {"doubts": ["Its top has no imaginary vibration among the atoms that were moved, so it's very flat, or needs more of the face to move.", "A path with a saddle 0.28 eV lower was passed over, for its poorer product or its other stages.", "The step C₃H₉OSi* + H* → C₃H₁₀OSi uses up a cell's 2 remaining acidic H, so by itself it can take at most 2 of its 4 molecules, and only thins the layer.", "The layer is crowded, in that its weakest molecule gains 0.4 eV less than a lone one in r²SCAN+rVV10. Any one molecule's loss can relieve that, so a fast loss may only thin the layer."]}}, "loss_by_H₂": {"equation": "C₃H₉Si* + H₂ → C₃H₁₀Si + H*", "doubts": ["Some of these results are doubtful; see the notes after them."], "vibrations": "calculated", "log10_rate_per_molecule_per_second": {"rev-vdW-DF2": [-24.9, -19.4, -15.7], "optB88-vdW": [-25.6, -20.0, -16.1], "HSE06-D3(BJ)": [-25.7, -16.2], "ωB97M-V": [-27.4, -21.4, -17.4]}, "notes_on_the_results": {"doubts": ["The layer is crowded, in that its weakest molecule gains 0.4 eV less than a lone one in r²SCAN+rVV10. Any one molecule's loss can relieve that, so a fast loss may only thin the layer."]}}}}, "precursor_on_a_full_layer": {"Ru(0001)": {"note": "These take the layer as given, though r²SCAN+rVV10 doesn't show it to stay at 150 or 250 or 350 °C.", "cell": "1.57 nm², with 163 atoms in the slab and its layer, 2×2 k-points and a cutoff of 510 eV", "whole_molecule": {"held_by": "no bond or hydrogen bond, going by distances", "shortest_distances_Å": {"its H to an inhibitor's H": 2.13}, "height_of_its_Co_above_the_undisturbed_layer's_highest_heavy_atom_Å": 3.4, "bader_charge_of_the_bound_molecule_e": -0.01, "binding_energy_eV": {"r²SCAN+rVV10": -0.79, "rev-vdW-DF2": -0.68, "optB88-vdW": -1.01, "spread": "0.33 eV (42%)"}, "vibrations": "estimated", "desorption": {"log10_rate_constant_per_second": {"r²SCAN+rVV10": [12.4, "at once", "at once"], "rev-vdW-DF2": ["at once", "at once", "at once"], "optB88-vdW": [9.8, 11.8, "at once"]}}}, "fastest_reaction_by_r²SCAN+rVV10_at_250_C": {"equation": "Co(iPr-amd)₂ → C₁₆H₃₃CoN₄* + H*, by C–H scission", "doubts": ["Some of these results are doubtful; see the notes after them."], "sort": "scission of one of its C–H bonds", "lengths_at_its_top_Å": {"C–H, parting": 1.58}, "vibrations": "estimated", "log10_prefactor_per_second_at_250_C": 11.1, "notes_on_the_results": {"doubts": ["By r²SCAN+rVV10 at 250 °C its H could return within a second, so its rate holds only if that H is carried off.", "Its saddle wasn't followed down to the reactants and the products.", "The search moved inhibitors by up to 2.9 Å across the face, and the energies include that. No barrier to those moves was calculated, so the layer may block more than this shows."]}}}, "SiO₂": {"note": "These take the layer as given, though r²SCAN+rVV10 doesn't show it to stay at 350 °C.", "cell": "1.45 nm², with 149 atoms in the slab and its layer, 1×1 k-points and a cutoff of 540 eV", "whole_molecule": {"held_by": "no bond or hydrogen bond, going by distances", "shortest_distances_Å": {"its Co to an inhibitor's H": 2.91}, "height_of_its_Co_above_the_undisturbed_layer's_highest_heavy_atom_Å": 2.7, "bader_charge_of_the_bound_molecule_e": 0.01, "binding_energy_eV": {"r²SCAN+rVV10": -0.8, "rev-vdW-DF2": -0.72, "HSE06-D3(BJ)": -0.86, "ωB97M-V": -0.96}, "vibrations": "estimated", "desorption": {"log10_rate_constant_per_second": {"r²SCAN+rVV10": [11.7, "at once", "at once"], "rev-vdW-DF2": [12.6, "at once", "at once"], "optB88-vdW": [7.3, 9.7, 11.4], "HSE06-D3(BJ)": [11.0, 12.7, "at once"], "ωB97M-V": [9.9, 11.8, 13.1], "spread": [5.3, null, null]}}}}}, "precursor_on_a_layer_with_one_molecule_missing": {"SiO₂": {"note": "These take the layer as given, though r²SCAN+rVV10 doesn't show it to stay at 350 °C.", "cell": "1.45 nm², with 137 atoms in the slab and its layer, 1×1 k-points and a cutoff of 540 eV", "whole_molecule": {"held_by": "no bond or hydrogen bond, going by distances", "shortest_distances_Å": {"its H to an inhibitor's H": 2.2}, "height_of_its_Co_above_the_undisturbed_layer's_highest_heavy_atom_Å": 2.7, "bader_charge_of_the_bound_molecule_e": 0.0, "binding_energy_eV": {"rev-vdW-DF2": -0.75, "optB88-vdW": -1.21, "HSE06-D3(BJ)": -0.84}, "vibrations": "estimated", "desorption": {"log10_rate_constant_per_second": {"r²SCAN+rVV10": [11.5, "at once", "at once"], "rev-vdW-DF2": [12.3, "at once", "at once"], "optB88-vdW": [6.8, 9.4, 11.0], "HSE06-D3(BJ)": [11.2, 12.9, "at once"], "ωB97M-V": [10.2, 12.1, "at once"], "spread": [5.5, null, null]}}}, "fastest_reaction_by_r²SCAN+rVV10_at_250_C": {"equation": "O–H* + Co(iPr-amd)₂ → O–Co(iPr-amd)* + HiPr-amd", "sort": "exchange of its iPr-amd with the face's O–H", "lengths_at_its_top_Å": {"O–H, parting": 1.24, "H–N, forming": 1.25, "Co–O, forming": 2.67}, "desorption_barrier_of_the_by_product_eV": {"r²SCAN+rVV10": 1.19, "rev-vdW-DF2": 0.89, "optB88-vdW": 1.3, "HSE06-D3(BJ)": 1.1, "ωB97M-V": 1.44, "spread": "0.55 eV (46%)"}, "vibrations": "calculated and estimated", "log10_prefactor_per_second_at_250_C": 11.0}, "other_reactions": [{"equation": "O–[C₃H₉Si]* + Co(iPr-amd)₂ → O–Co(iPr-amd)* + [C₃H₉Si]iPr-amd, where the inhibitor's group is in square brackets", "doubts": ["Its way in between the inhibitors wasn't followed all the way from the gas, and may have a higher point.", "Some of these results are doubtful; see the notes after them."], "notes_on_the_results": {"doubts": ["Its saddle wasn't followed down to the reactants and the products."]}}]}}}